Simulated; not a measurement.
{"formula": "Na3Tl3SnCl8", "space_group": "R-3m", "property": "effective masses", "method": {"name": "r²SCAN+rVV10 without spin–orbit coupling or phonons, as the bare bands' conductivity masses, averaged over each edge's carriers at 300 K", "program": "The DFT code and BoltzTraP2 26.3.1", "known_error": "We have no test on bands as narrow as its holes', whose masses depend strongly on the functional, and whose real carriers often hop as small polarons, while in our tests the electrons' masses of 12 semiconductors were 8% off HSE06's."}, "notes": ["A carrier's mass is the harmonic mean over directions.", "The distance to the next band is the least at one k-point, among the states within 0.1 eV of the edge.", "Spin–orbit coupling on its heavy atoms can change the masses markedly.", "Coordinates of k are in the reciprocal axes of the conventional cell.", "The remaining notes are on the crystal's structure and ground state.", "Without spin–orbit coupling, the gap in r²SCAN+rVV10 of a halide of Tl or Pb is typically about 10% too narrow.", "With spin–orbit coupling a gap in r²SCAN+rVV10 is usually too narrow, so it needn't be nearer the real one than the gap without."], "values": {"electron_mass_mₑ": 0.6, "electron_masses_by_direction_mₑ": {"in the ab plane": 0.57, "along c": 0.69}, "electron_density_of_states_mass_mₑ": 0.59, "effective_density_of_conduction_states_at_300_K_per_cm3": 1.1e+19, "conduction_bottom_at": "Γ", "distance_to_the_next_conduction_band_eV": 0.61, "hole_mass_mₑ": 3.5, "hole_masses_by_direction_mₑ": {"in the ab plane": 2.4, "along c": 36}, "hole_density_of_states_mass_mₑ": 9.1, "effective_density_of_valence_states_at_300_K_per_cm3": 6.9e+20, "valence_top_at": "near k = (0.35, 0.35, 0)", "distance_to_the_next_valence_band_eV": 0.72}, "structure": {"cell": {"a": 8.167, "c": 22.001}, "sites": [["Na", "9d", 0.5, 0, 0.5], ["Tl", "9e", 0.5, 0, 0], ["Sn", "3b", 0, 0, 0.5], ["Cl", "6c", 0, 0, 0.2364], ["Cl", "18h", 0.1688, 0.8312, 0.5704]], "relaxed_in": "r²SCAN+rVV10", "starting_structure": "a calculated one from the Alexandria database"}, "ground_state": {"method": "r²SCAN+rVV10", "program": "dft", "energy_above_hull_meV_per_atom": 52, "magnetic_order": "none"}, "run_times": {"this_property": ["r²SCAN+rVV10 single point with band energies, 2 runs (15 atoms, 25 k-points): 5 s (bands at 1 k-point) and 18 s (bands at 19 k-points) on 4 vCPUs.", "r²SCAN+rVV10 single point with band energies, 4 runs (15 atoms, 25 k-points): from 9 s (bands at 255 k-points) to 23 s (bands at 320 k-points) on 16 vCPUs, summing to 63 s.", "BoltzTraP2, band interpolation and Boltzmann transport (15 atoms, 2 bands, 371 irreducible k-points): 2 s on 4 vCPUs (AMD EPYC).", "Together these used 18 vCPU-minutes."]}}